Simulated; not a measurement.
{"formula": "Ba2SrRe2N6", "space_group": "C2/m", "property": "electric field gradients and quadrupole couplings", "method": {"name": "r²SCAN", "program": "dft", "known_error": "In our tests on 74 crystals, 83 quadrupole couplings of various elements lay typically 10% from the measured ones, and within 25% four times in five, though small ones can be far off."}, "notes": ["The gradients are for atoms at rest. Vzz is the tensor's principal value of largest size. A coupling is the size of eQVzz/h, for the isotope's tabulated quadrupole moment Q (Stone, IAEA, INDC(NDS)-0833, 2021). A site's number counts its element's sites in the structure's order. The gradients are calculated with harder PAW data than usual, which can change the gradients at elements other than Re by about a tenth.", "Spin–orbit coupling is left out, which can move the gradients at and beside Re. In our tests it moved some heavy elements' by next to nothing, and Bi's in Bi₂Se₃ by over half.", "The remaining notes are on the crystal's structure and ground state.", "The gap in r²SCAN is typically 20 to 30% too narrow, by our tests."], "structure": {"cell": {"a": 10.943, "b": 6.276, "c": 7.351, "beta": 122.05}, "sites": [["Ba", "4i", 0.2104, 0, 0.691], ["Sr", "2a", 0, 0, 0], ["Re", "4i", 0.4705, 0, 0.3008], ["N", "4i", 0.28, 0, 0.1308], ["N", "8j", 0.0607, 0.2659, 0.299]], "relaxed_in": "r²SCAN", "starting_structure": "a calculated one from the Alexandria database"}, "values": {"sites": {"Ba": {"Vzz_1e21_V_per_m2": 7.27, "asymmetry": 0.46, "isotope": "137Ba", "quadrupole_coupling_size_MHz": 41.5, "highest_NQR_line_MHz": 21.5}, "Sr": {"Vzz_1e21_V_per_m2": -6.8, "asymmetry": 0.12, "isotope": "87Sr", "quadrupole_coupling_size_MHz": 50.1, "highest_NQR_line_MHz": 8.34}, "Re": {"Vzz_1e21_V_per_m2": 42.3, "asymmetry": 0.39, "Vzz_axis": "at 76° to its shortest bond (to N)", "isotope": "187Re", "quadrupole_coupling_size_MHz": 1985, "highest_NQR_line_MHz": 579}, "N1": {"Vzz_1e21_V_per_m2": 6.76, "asymmetry": 0.3, "isotope": "14N", "quadrupole_coupling_size_MHz": 3.34, "highest_NQR_line_MHz": 2.76}, "N2": {"Vzz_1e21_V_per_m2": 7.04, "asymmetry": 0.34, "isotope": "14N", "quadrupole_coupling_size_MHz": 3.48, "highest_NQR_line_MHz": 2.9}}}, "ground_state": {"method": "r²SCAN", "program": "dft", "energy_above_hull_meV_per_atom": 0, "magnetic_order": "none"}, "notes_on_the_results": {"notes": ["By Löwdin's projections, Re's d orbitals hold 5.21 electrons, and dxy + dx²−y² − (dxz + dyz)/2 − dz² is −0.12, with z along the axis of Vzz. These counts move charge from anions to cations, so they compare only between sites with like neighbours, and to about 0.03 electron. A positive imbalance makes Vzz more positive, but uneven p orbitals, which aren't counted, often outweigh it."]}, "run_times": {"this_property": ["r²SCAN single point with electric field gradients (11 atoms, 180 k-points, 800 eV cutoff): 55 s on 4 vCPUs (Intel Xeon).", "r²SCAN single point (11 atoms, 180 k-points): 17 s on 4 vCPUs (AMD EPYC).", "Together these used 4.8 vCPU-minutes."]}}